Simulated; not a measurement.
{"series": "Scattering at Rh(100), with roughness on the atoms' scale", "what_changes": "the roughness", "about": "These values are gathered from the members' own records, and the series may have further members that aren't given here. A pair of members is compared in the methods that have both. The methods disagree on it if two put it in opposite orders, each by more than any stated margin, and it's otherwise too close to tell if one is within that margin. Signs are counted likewise. A percentage is null where the mean size is within the margin. Agreement between methods doesn't show that they're right.", "quantities": [{"quantity": "drift_lost", "methods_and_checks": ["Plane-wave PAW DFT in the DFT code gave the probabilities with which the face reflects each Bloch state at the Fermi level of a half-infinite crystal into each other one. Boltzmann's equation then gave what that costs a current along the face, with the crystal's own band velocities and one mean free path for all states. Nothing is fitted. Structures were relaxed in r²SCAN (with rVV10 under a sheet), in cells about 1 nm wide, but for steps and ordered layers. A learned potential first relaxed any defects and roughness, and annealed or melted any cover that was laid at random, which may have ordered. All methods share those structures. Faces and their endings were chosen by their geometry, and not by their energies. drift_lost is 0 for a face that keeps every electron's velocity along it, and 1 for a diffuse one, and it passes 1 where electrons are turned back. One minus it is the specularity that gives a thick film the same resistivity under Fuchs' boundary condition on this crystal's own Fermi surface. That isn't the one that the free-electron formula would fit, nor the share that keeps its wavevector. The added resistivity times the thickness is for one such face on a film that is much thicker than the mean free path, and doesn't depend on that path. Both are means over the current's directions in the face, unless one is named. A point defect's cross-section is the rise in drift_lost over the flat bare face's, times the area for each defect. The atoms are frozen. Left out are roughness on scales beyond the cell, any conduction by surface states or by a covering layer itself, collisions while an electron lingers at the face, and a thin film's own quantised bands. This method missed its lab check. The main method differed from 14 measured rises in resistivity of thin single-crystal films, of 6 elemental metals, by a factor of 1.8 on average (all too low), with a guessed roughness or cover and the other face diffuse. In the one magnet it was over fourfold too low. It differed from 12 measured effects of covering or roughening a face by a factor of 2.0 on average, and on differences between one metal's covers did hardly better than predicting none. Nearly all of those measurements are from one laboratory. No compound has a firm check. Earlier calculations of scattering at faces missed too. For adsorbates in eight small cells, a cutoff of 570 eV, a thicker slab and a denser self-consistent mesh each moved drift_lost by at most 1.5%, four times the summed k-points by at most 3% (but one bare face's by 7%), and a deeper and finer relaxation by at most 6%. Cells 1.5 times as wide moved it by at most 3% for four rough faces and by +13% for an oxidised one, and raised four lone adsorbates' cross-sections by 0 to 23%. A smearing of 0.2 eV can itself change a face's reflections. Quantum wave packets, in tight-binding models fitted to DFT, were run on wide unrelaxed films 4 to 10 nm thick, with a lifetime of 15 fs. Their rise over the bulk's resistivity was the following multiple of this model's for the same finite film: 1.07 to 1.4 for rough Cu(111) and Cu(100), 1.4 to 1.6 for rough Rh(111), 1.6 to 2.4 for rough Mo(100), 0.8 to 0.9 for flat Cu(111), 1.2 to 1.3 for flat Rh(111), and 1.6 to 1.9 for flat Mo(100). On flat Cu(100) they gave a rise of 2 to 4%, where this model gives under 0.5%."], "members": [{"member": "flat and bare", "r²SCAN": 0.409, "PBEsol": 0.38, "LAK": 0.44}, {"member": "a quarter of a further layer, on random sites", "note": "A whole layer of the conductor is 1.9 Å thick.", "r²SCAN": 0.771, "PBEsol": 0.751, "LAK": 0.79}, {"member": "half of a further layer, on random sites", "note": "A whole layer of the conductor is 1.9 Å thick.", "r²SCAN": 0.871, "PBEsol": 0.853, "LAK": 0.887}, {"member": "three quarters of a further layer, on random sites", "note": "A whole layer of the conductor is 1.9 Å thick.", "r²SCAN": 0.855, "PBEsol": 0.836, "LAK": 0.872}, {"member": "about half of a further layer, on the sites nearest to one point", "note": "It has one in each 116 Å². A whole layer of the conductor is 1.9 Å thick.", "r²SCAN": 0.83, "PBEsol": 0.811, "LAK": 0.85}, {"member": "about one further layer's atoms, heaped two layers high about one point", "note": "It has one in each 116 Å². A whole layer of the conductor is 1.9 Å thick.", "r²SCAN": 0.962, "PBEsol": 0.942, "LAK": 0.981}, {"member": "half of a further layer, as a strip between two straight steps", "note": "A whole layer of the conductor is 1.9 Å thick. Its steps are about 13.4 Å apart.", "r²SCAN": 0.628, "PBEsol": 0.609, "LAK": 0.647}], "agreement": {"margin": 0.02, "all methods": {"on_each_member's_sign": {"agree": 7, "disagree": 0}, "on_each_pair's_order": {"agree": 20, "disagree": 0, "too_close_to_tell": 1}}, "PBEsol against r²SCAN": {"on_each_member's_sign": {"agree": 7, "disagree": 0}, "on_each_pair's_order": {"agree": 20, "disagree": 0, "too_close_to_tell": 1}, "mean_difference": -0.0206, "mean_absolute_difference_as_percent_of_the_mean_size": 2.7, "mean_absolute_difference_in_changes_between_members_as_percent_of_their_mean_size": 1.6}, "LAK against r²SCAN": {"on_each_member's_sign": {"agree": 7, "disagree": 0}, "on_each_pair's_order": {"agree": 20, "disagree": 0, "too_close_to_tell": 1}, "mean_difference": 0.0201, "mean_absolute_difference_as_percent_of_the_mean_size": 2.6, "mean_absolute_difference_in_changes_between_members_as_percent_of_their_mean_size": 2.3}}}]}